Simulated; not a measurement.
{"formula": "Ba7In2Se6F8", "space_group": "C2/m", "property": "surface energy and band edges", "of": {"face": "(0 0 1)", "termination": "half a plane of BaF2, with Ba at 1.01 Å beneath it as cut"}, "method": {"name": "r²SCAN on a slab, with HSE06 for the band edges that are marked so", "program": "dft", "known_error": "In our tests on ten faces, ionisation energies were on average 0.4 eV off in HSE06 and 0.8 in r²SCAN, and up to 1.1 and 1.7 too low (MgO), and seven faces' affinities 0.3 and 0.4 eV off on average, and up to 0.9 and 1.2; the surface energy is untested."}, "notes": ["The cut leaves half of one plane on each side, and a face that ends in a whole plane can have very different values.", "The cut breaks 15.0 Ba–F (2.63 to 3.03 Å) and 3.8 Ba–Se (3.46 Å) bonds per nm², for the two new faces together.", "The slab is bare and stoichiometric. A learned potential (PET-OMat) chose its cut and starting positions, from which r²SCAN relaxed it, with its middle held. A reconstruction may have been missed.", "The remaining notes are on the crystal's structure and ground state.", "The gap in r²SCAN is typically 20 to 30% too narrow, by our tests."], "caution": "Some of these results are doubtful; see the notes after them.", "structure": {"cell": {"a": 24.162, "b": 4.412, "c": 10.941, "beta": 106.85}, "sites": [["Ba", "2a", 0, 0, 0], ["Ba", "4i", 0.1721, 0, 0.24], ["Ba", "4i", 0.3654, 0, 0.0988], ["Ba", "4i", 0.4578, 0, 0.6457], ["In", "4i", 0.1716, 0, 0.624], ["Se", "4i", 0.0674, 0, 0.6336], ["Se", "4i", 0.2383, 0, 0.8496], ["Se", "4i", 0.3113, 0, 0.4994], ["F", "4i", 0.064, 0, 0.2604], ["F", "4i", 0.113, 0, 0.9968], ["F", "4i", 0.3835, 0, 0.836], ["F", "4i", 0.4766, 0, 0.1203]], "relaxed_in": "r²SCAN", "starting_structure": "a measured one from the Crystallography Open Database", "slab": {"atoms": 92, "thickness_A": 20.9, "surface_cell": {"a": 8.82, "b": 12.28, "gamma": 79.7}}}, "values": {"surface_energy_J_per_m2": 0.45, "ionisation_energy_eV": 4.32, "electron_affinity_eV": 2.62, "ionisation_energy_hse06_eV": 4.68, "electron_affinity_hse06_eV": 2.51, "gap_at_face_eV": 1.7, "tensile_surface_stress_averaged_over_directions_N_per_m": 0.6, "outer_atoms_move_out_from_slab_middle_A": {"F": 0.02, "Ba": -0.62}}, "ground_state": {"method": "r²SCAN", "program": "dft", "energy_above_hull_meV_per_atom": 0, "magnetic_order": "none"}, "notes_on_the_results": {"notes": ["Another cut of this face, which the learned potential puts about as low or lower, wasn't calculated to the end or failed a check."]}, "run_times": {"this_property": ["The learned potential PET-OMat, first guess at the structure, which DFT may not use (23 atoms): 8 s on 4 vCPUs (AMD EPYC).", "The learned potential PET-OMat, screening and relaxations of candidate slabs, 4 runs: from 1.9 min (at most 128 atoms, 1 face) to 6.7 min (at most 128 atoms, 15 faces) on 16 vCPUs, summing to 15 min.", "r²SCAN relaxation in a fixed cell, 8 runs (cell with vacuum): from 24 s (23 atoms, 8 k-points, 7 steps) to 2.4 min (184 atoms, 2 k-points, 6 steps) on 16 vCPUs (AMD EPYC), summing to 7.9 min.", "r²SCAN single point, 6 runs (23 atoms): from 25 s (30 k-points) to 33 s (8 k-points, cell with vacuum) on 4 vCPUs (AMD EPYC), summing to 2.9 min.", "r²SCAN single point, 10 runs: from 14 s (46 atoms, 2 k-points, cell with vacuum) to 2.0 min (184 atoms, 2 k-points, cell with vacuum) on 16 vCPUs (AMD EPYC), summing to 6.6 min.", "r²SCAN single point with band energies, 4 runs (cell with vacuum): from 42 s (46 atoms, 21 k-points, bands at 21 k-points) to 5.4 min (184 atoms, 2 k-points, bands at 10 k-points) on 16 vCPUs (AMD EPYC), summing to 9.8 min.", "r²SCAN single point with band energies, 2 runs (23 atoms, bands at 1 k-point): 12 s (15 k-points) and 17 s (25 k-points) on 4 vCPUs (AMD EPYC).", "HSE06 single point with band energies (23 atoms, 25 k-points, bands at 1 k-point): 41 s on 32 vCPUs (AMD EPYC).", "HSE06 single point, 3 runs (cell with vacuum): from 61 s (46 atoms, 2 k-points) to 6.0 min (115 atoms, 2 k-points) on 16 vCPUs (AMD EPYC), summing to 8.2 min.", "Together these used 13 vCPU-hours.", "These runs were for 4 cuts of its faces together."]}}